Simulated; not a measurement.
{"formula": "Bi2SnS4", "space_group": "C2/m", "property": "spin–orbit splittings at the band edges", "method": {"name": "r²SCAN with spin–orbit coupling", "program": "dft", "known_error": "In our tests on 11 semiconductors with no atom heavier than tellurium, r²SCAN's split-off energies were typically 5% under the measured ones (in Carrier and Wei, arXiv:cond-mat/0403409), while its gaps are usually too narrow, and its spin splittings have had only one test against measurement (Sakano et al., arXiv:1205.3005)."}, "notes": ["The bands, and so the gap, were made self-consistent with spin–orbit coupling, with no atom moved.", "The crystal has an inversion, which with time reversal keeps every level twofold, so no band's spins are split.", "Coordinates of k are in the reciprocal axes of the conventional cell.", "The remaining notes are on the crystal's structure and ground state.", "The ground state's two gaps alone don't show whether spin–orbit coupling has inverted the bands.", "Without spin–orbit coupling, the gap in r²SCAN+rVV10 of a compound of Pb, Bi or Po can be far wider than the real one, as it is in PbTe and Bi₂Te₃.", "With spin–orbit coupling a gap in r²SCAN+rVV10 is usually too narrow, unless the bands are inverted, so it needn't be nearer the real one than the gap without."], "caution": "Some of these results are doubtful; see the notes after them.", "structure": {"cell": {"a": 13.392, "b": 3.996, "c": 14.952, "beta": 116.84}, "sites": [["Bi", "4i", 0.2103, 0, 0.3654], ["Bi", "4i", 0.3456, 0, 0.145], ["Sn", "2a", 0, 0, 0], ["Sn", "2c", 0, 0, 0.5], ["S", "4i", -0.0005, 0, 0.8117], ["S", "4i", 0.1905, 0, 0.6931], ["S", "4i", 0.3308, 0, 0.9591], ["S", "4i", 0.389, 0, 0.5583]], "relaxed_in": "r²SCAN+rVV10", "starting_structure": "a calculated one from the Open Quantum Materials Database"}, "values": {"r²SCAN_gap_without_the_coupling_eV": 0.83, "r²SCAN_gap_with_the_coupling_eV": 0.24, "valence_top_at": "near k = (0, 0.15, 0)", "conduction_bottom_at": "Γ", "valence_spin_splitting_meV": 0, "valence_spin_splitting_coefficient_α_eV_Å": 0, "conduction_spin_splitting_meV": 0, "conduction_spin_splitting_coefficient_α_eV_Å": 0}, "measured": ["Measured on SnBi2S4 (hexagonal): band gap 0.54 eV."], "ground_state": {"method": "r²SCAN+rVV10", "program": "dft", "energy_above_hull_meV_per_atom": 45, "magnetic_order": "none"}, "notes_on_the_results": {"notes": ["In so narrow a gap the coupling may have inverted the bands, which this calculation doesn't check.", "Without the coupling, neither edge is a threefold level that lies clear of the other bands, so no split-off energy is given.", "The remaining notes are on the crystal's structure and ground state.", "Another structure of this formula, one built by analogy with a form of PbBi₂S₄, in space group Pnma, lies 23 meV per atom below the crystal."]}, "run_times": {"this_property": ["r²SCAN single point (14 atoms, 36 k-points): 12 s on 4 vCPUs (AMD EPYC).", "r²SCAN single point (14 atoms, 135 k-points): 8 s on 16 vCPUs (AMD EPYC).", "r²SCAN single point with band energies, 3 runs (14 atoms, 100 k-points): from 9 s (bands at 11 k-points) to 21 s (bands at 126 k-points) on 16 vCPUs (AMD EPYC), summing to 40 s.", "r²SCAN+SOC single point with band energies (14 atoms, 54 k-points, with a search for the band edges over many further k-points): 15 s on 16 vCPUs (AMD EPYC).", "Together these used 18 vCPU-minutes."]}}